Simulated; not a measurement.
{"molecule": "CrO2Et2", "what": "How diethyldioxochromium ionises, takes up an electron and breaks into ions, in the gas", "formula": "C4H10CrO2", "ligands": {"Et": "ethyl"}, "about": "Each species is calculated as one molecule in vacuum, in its lowest form found. Molecules are chosen to fill series, and some have never been made.", "series": ["The ions of CrO2X2, in the gas", "Ions by the loss of O from CrO2X2, in the gas", "Ions by the loss of X from CrO2X2, in the gas"], "method": {"program": "PySCF 2.15.1, with density fitting. Our own code converges most of its orbitals, by direct minimisation, moves the atoms, and does some of its sums in a faster order.", "structures": "Relaxed in ωB97X-D3(BJ) and def2-TZVP (def2-SVP on C and H past 12 atoms), with core potentials beyond Kr, and with diffuse s and p functions for an anion. Differences of its forces gave the harmonic vibrations. Hirshfeld's charges and spins rest on spherical, spin-restricted Hartree–Fock atoms in their ground configurations, with fractional fillings.", "search": "A neutral's shapes, conformers and spins were searched with the learned potential OrbMol-v2, and then with DFT. Each ion was relaxed in its likely spins, first in def2-SVP, from the neutral's structure, from forms that the potential proposed and, with up to 8 atoms, from stretched and bent ones. It's the lowest form that any start reached, even if its bonds changed. Other isomers weren't searched for, and may lie lower.", "energies": "Differences of single points on those structures, with all electrons and scalar relativity (X2C), in x2c-TZVPPall with diffuse s, p and d functions (on H, x2c-TZVPall with a diffuse s). Each electronic state is the lowest found in ωB97X-D3(BJ), and the other methods start from it. Open shells are unrestricted, and so is a singlet where that was found to lower it. The main method is ωB97M-V, whose VV10 term is added after convergence, and B2GP-PLYP is a double hybrid. Each species has the spin that is lowest in ωB97M-V, unless all three other functionals put another lower. PBE0, and r²SCAN more so, tend to spread a hole or an extra electron too widely, which makes such ions too stable. An anion counts only if it holds its electron, in ωB97M-V and at its own structure, since the energy of one that doesn't depends on the basis.", "CCSD(T)": "On BHandHLYP's determinant of the same state, in x2c-QZVPPall with diffuse s to f functions (on H, x2c-TZVPPall with diffuse s and p). The empty orbitals are cut to the natural ones with fillings over about 10⁻⁴, and MP2 adds the rest. The valence is correlated, with the outer core of groups 1 to 12 and the filled d shell of groups 13 and 14. It isn't extrapolated to a complete basis.", "shared_terms": "Every method's value includes the same spin–orbit shift, from two-component X2C with Boettger's screening, in a split-valence basis, with 30% exact and 70% non-collinear Slater exchange, whose spin part is scaled where a transition metal's spin would otherwise change. In tests that scaling itself lowered a state by up to 0.14 eV (2% of an ionisation energy), and which states had it isn't recorded. The shift can also miss much of a degenerate level's lowering, which matters most in small radicals of heavy metals. Adiabatic values and thresholds are for 0 K, with the same unscaled zero-point energies. Vertical ones have none. An affinity is positive where the anion lies below the neutral.", "neutrals_whose_search_was_refined_in_PBE0-D3(BJ)_in_dft": ["CrO2Et2", "CrO2Et", "C2H5"]}, "checks_against_measurements": ["On 24 measured vertical ionisation energies of transition metals' compounds (d⁰ and d¹⁰ halides and oxides, metallocenes and two carbonyls), ωB97M-V is off by a mean of 0.22 eV (2.3%), which passes the limit of 5% that was set beforehand, as do its trends. It had no case like this one, so this counts as unchecked.", "On 23 measured adiabatic ionisation energies of transition metals' compounds (small oxides, carbonyls, Cp compounds and three monofluorides), ωB97M-V is off by a mean of 0.22 eV (2.9%), which passes the limit of 5% that was set beforehand, as do its trends. It had no case like this one, so this counts as unchecked.", "On 36 measured adiabatic electron affinities of transition metals' compounds (mostly oxides and carbonyls, with only two halides), ωB97M-V is off by a mean of 0.20 eV (9.8%), which passes the limit of 12% that was set beforehand, as do its trends. It had no case like this one, so this counts as unchecked.", "On 14 measured vertical detachment energies (two thirds of them of metal halides' closed-shell anions), ωB97M-V is off by a mean of 0.13 eV (2.7%), but that is too few to judge. It gave no value for 1 more. Its mean signed error is -2.0%, and its largest is 0.22 eV. Its differences between related molecules are 17% off, and 5 of the 5 that are clearly not zero have the right sign. The other methods' mean errors are PBE0-D3(BJ) 11.1% on 14, r²SCAN-D4 15.0% on 14, B2GP-PLYP-D3(BJ) 5.4% on 14, CCSD(T) 1.2% on 14.", "On 16 measured thresholds of dissociative ionisation (of halomethanes, three hydrides and three carbonyls), ωB97M-V is off by a mean of 0.25 eV (2.1%), which passes the limit of 3% that was set beforehand, as do its trends. It had no case like this one, so this counts as unchecked.", "Vertical affinities and the other thresholds have no check of their own."], "check_of_the_search": "120 of these molecules, of up to 25 atoms, were drawn at random and calculated again from other starts, with twice the search. Of 63 main-group ones, 59 kept their ionisation energies and adiabatic affinity within 0.05 eV (about 0.5% of an ionisation energy), and in 1 a value changed by over 0.2 eV or only one search found the ion. Of 57 with a transition metal, 54 kept their ionisation energies and adiabatic affinity within 0.05 eV (about 0.5% of an ionisation energy), and in none a value changed by over 0.2 eV or only one search found the ion.", "check_in_a_second_code": "Psi4 1.11 repeated ωB97M-V's single points for 56 small molecules drawn at random, from its own first guess and with no search for the electronic state. Of 99 adiabatic ionisation energies and affinities, 88 agree within 0.02 eV (about 0.2% of an ionisation energy, or 1% of an affinity), and 9 differ by over 0.1 eV. In 8 of those Psi4's total energies are the higher, as they would be if it stopped in a higher state. The median difference is 0.3 meV. ", "doubts": ["Some of these results are doubtful; see the notes after them."], "ionisation": {"vertical_ionisation_energy": {"eV": {"ωB97M-V": 10.21, "PBE0-D3(BJ)": 9.94, "r²SCAN-D4": 9.68, "B2GP-PLYP-D3(BJ)": 12.99, "CCSD(T)": 10.53}, "agreement": "They agree on its sign, and span 3.31 eV (32% of ωB97M-V's).", "of_which_eV": {"spin–orbit": 0.0}}, "adiabatic_ionisation_energy": {"the_ion_is": "rearranged", "eV": {"ωB97M-V": 7.64, "PBE0-D3(BJ)": 7.66, "r²SCAN-D4": 8.07, "B2GP-PLYP-D3(BJ)": 8.43, "CCSD(T)": 8.1}, "agreement": "They agree on its sign, and span 0.79 eV (10% of ωB97M-V's).", "of_which_eV": {"zero-point": 0.09, "spin–orbit": 0.0}}, "the_ion's_relaxation_from_the_neutral's_structure_in_ωB97M-V_eV": -2.66, "the_orbital_that_is_emptied_in_ωB97M-V": {"percent_on": {"C 2p": 51, "Cr 3d": 18, "O 2p": 15, "H 1s": 12}, "rms_radius_Å": 1.7, "without_that_electron_it_is_a": "doublet"}, "notes": ["CrO2Et2⁺ has 1 new C–C contact at a bonding distance (1.54 Å).", "A spectrum is unlikely to show the adiabatic value, since that form is so unlike the neutral, and a barrier may lie between them.", "In the search's def2-SVP, the lowest form with the neutral's bonds is a doublet 2.1 eV higher, which may not be a minimum."]}, "attachment": {"vertical_electron_affinity": {"eV": {"ωB97M-V": 2.15, "PBE0-D3(BJ)": 1.99, "r²SCAN-D4": 1.58, "B2GP-PLYP-D3(BJ)": 1.05, "CCSD(T)": 1.68}, "agreement": "They agree on its sign, and span 1.10 eV (51% of ωB97M-V's).", "of_which_eV": {"spin–orbit": 0.0}}, "adiabatic_electron_affinity": {"eV": {"ωB97M-V": 2.71, "PBE0-D3(BJ)": 2.55, "r²SCAN-D4": 2.2, "B2GP-PLYP-D3(BJ)": 1.64, "CCSD(T)": 2.34}, "agreement": "They agree on its sign, and span 1.07 eV (39% of ωB97M-V's).", "of_which_eV": {"zero-point": 0.06, "spin–orbit": 0.0}}, "anion's_vertical_detachment_energy": {"eV": {"ωB97M-V": 3.1, "PBE0-D3(BJ)": 2.97, "r²SCAN-D4": 2.57, "B2GP-PLYP-D3(BJ)": 1.97, "CCSD(T)": 2.6}, "agreement": "They agree on its sign, and span 1.13 eV (36% of ωB97M-V's).", "of_which_eV": {"spin–orbit": 0.0}}, "the_ion's_relaxation_from_the_neutral's_structure_in_ωB97M-V_eV": -0.5, "the_extra_electron's_orbital_in_the_relaxed_anion_in_ωB97M-V": {"percent_on": {"Cr 3d": 75, "O 2p": 15, "C 2p": 4}, "rms_radius_Å": 1.2, "without_that_electron_it_is_a": "singlet"}}, "breaking": {"a_threshold_is": "The least energy that an electron has to bring, for two parts at rest in their lowest forms. An ion can appear later than that, since no barrier or rate of breaking is calculated, and attachment happens only at the molecule's resonances, which aren't calculated either. A negative threshold means that the step gives out energy. To break a bond into neutrals or an ion pair, an electron usually has to excite the molecule first, which can take several eV more than the energy given. Only the breaks that are listed were calculated, and another, such as one within a ligand or the loss of H2 or HX, may need less.", "breaks": [{"parts": [{"species": "Cr(O)Et2", "name": "diethyloxochromium", "spins": {"Cr(O)Et2": "triplet", "Cr(O)Et2⁺": "doublet", "Cr(O)Et2⁻": "quartet"}, "in_ωB97M-V_eV": {"adiabatic ionisation energy, to Cr(O)Et2⁺ (rearranged)": 7.27, "adiabatic electron affinity": 1.69}, "notes": ["Cr(O)Et2⁺ has 1 new Cr–H contact at a bonding distance (1.89 Å).", "In the search's def2-SVP, the lowest form with the neutral's bonds is a quartet 1.1 eV higher, which may not be a minimum."]}, {"species": "O", "name": "oxygen atom", "spins": {"O": "triplet", "O⁺": "quartet", "O⁻": "doublet"}, "in_ωB97M-V_eV": {"adiabatic ionisation energy": 13.79, "adiabatic electron affinity": 1.47}}], "thresholds": [{"bond dissociation energy at 0 K": "CrO2Et2 → Cr(O)Et2 + O", "eV": {"ωB97M-V": 4.86, "PBE0-D3(BJ)": 4.92, "r²SCAN-D4": 5.89, "B2GP-PLYP-D3(BJ)": 6.61, "CCSD(T)": 5.77}, "agreement": "They agree on its sign, and span 1.75 eV (36% of ωB97M-V's).", "of_which_eV": {"zero-point": -0.16, "spin–orbit": 0.0}}, {"dissociative ionisation": "e⁻ + CrO2Et2 → Cr(O)Et2⁺ (rearranged) + O + 2 e⁻", "eV": {"ωB97M-V": 12.13, "PBE0-D3(BJ)": 12.12, "r²SCAN-D4": 12.81, "B2GP-PLYP-D3(BJ)": 13.7, "CCSD(T)": 12.75}, "agreement": "They agree on its sign, and span 1.58 eV (13% of ωB97M-V's).", "of_which_eV": {"zero-point": -0.13, "spin–orbit": 0.0}, "dissociation_energy_of_CrO2Et2⁺_into_these_in_ωB97M-V_eV": 4.49}, {"dissociative ionisation": "e⁻ + CrO2Et2 → Cr(O)Et2 + O⁺ + 2 e⁻", "eV": {"ωB97M-V": 18.64, "PBE0-D3(BJ)": 18.75, "r²SCAN-D4": 19.57, "B2GP-PLYP-D3(BJ)": 20.26, "CCSD(T)": 19.27}, "agreement": "They agree on its sign, and span 1.62 eV (9% of ωB97M-V's).", "of_which_eV": {"zero-point": -0.16, "spin–orbit": 0.0}, "dissociation_energy_of_CrO2Et2⁺_into_these_in_ωB97M-V_eV": 11.0}, {"dissociative attachment": "e⁻ + CrO2Et2 → Cr(O)Et2⁻ + O", "eV": {"ωB97M-V": 3.16, "PBE0-D3(BJ)": 3.34, "r²SCAN-D4": 4.51, "B2GP-PLYP-D3(BJ)": 5.27, "CCSD(T)": 4.31}, "agreement": "They agree on its sign, and span 2.11 eV (67% of ωB97M-V's).", "of_which_eV": {"zero-point": -0.23, "spin–orbit": 0.0}, "dissociation_energy_of_CrO2Et2⁻_into_these_in_ωB97M-V_eV": 5.87}, {"dissociative attachment": "e⁻ + CrO2Et2 → Cr(O)Et2 + O⁻", "eV": {"ωB97M-V": 3.39, "PBE0-D3(BJ)": 3.55, "r²SCAN-D4": 4.4, "B2GP-PLYP-D3(BJ)": 5.24, "CCSD(T)": 4.38}, "agreement": "They agree on its sign, and span 1.85 eV (55% of ωB97M-V's).", "of_which_eV": {"zero-point": -0.16, "spin–orbit": 0.0}, "dissociation_energy_of_CrO2Et2⁻_into_these_in_ωB97M-V_eV": 6.09}, {"ion pair": "e⁻ + CrO2Et2 → Cr(O)Et2⁺ (rearranged) + O⁻ + e⁻", "eV": {"ωB97M-V": 10.66, "PBE0-D3(BJ)": 10.75, "r²SCAN-D4": 11.32, "B2GP-PLYP-D3(BJ)": 12.32, "CCSD(T)": 11.36}, "agreement": "They agree on its sign, and span 1.66 eV (16% of ωB97M-V's).", "of_which_eV": {"zero-point": -0.13, "spin–orbit": 0.0}}]}, {"parts": [{"species": "CrO2Et", "name": "ethyldioxochromium", "spins": {"CrO2Et": "doublet", "CrO2Et⁺": "singlet", "CrO2Et⁻": "triplet"}, "in_ωB97M-V_eV": {"adiabatic ionisation energy": 9.15, "adiabatic electron affinity, to CrO2Et⁻ (rearranged)": 2.5}, "notes": ["CrO2Et has 1 further Cr–H contact at a bonding distance (1.86 Å).", "CrO2Et⁻ has 1 stretched or broken Cr–H bond (3.23 Å).", "In the search's def2-SVP, the lowest form with the neutral's bonds is a singlet 0.9 eV higher, which may not be a minimum."]}, {"species": "C2H5", "name": "ethyl radical", "spins": {"C2H5": "doublet", "C2H5⁺": "singlet", "C2H5⁻": "singlet"}, "in_ωB97M-V_eV": {"adiabatic ionisation energy": 7.99, "adiabatic electron affinity": -0.24}}], "thresholds": [{"bond dissociation energy at 0 K": "CrO2Et2 → CrO2Et + C2H5", "eV": {"ωB97M-V": 1.76, "PBE0-D3(BJ)": 1.76, "r²SCAN-D4": 1.96, "B2GP-PLYP-D3(BJ)": 3.03, "CCSD(T)": 2.11}, "agreement": "They agree on its sign, and span 1.27 eV (72% of ωB97M-V's).", "of_which_eV": {"zero-point": -0.18, "spin–orbit": 0.0}}, {"dissociative ionisation": "e⁻ + CrO2Et2 → CrO2Et⁺ + C2H5 + 2 e⁻", "eV": {"ωB97M-V": 10.91, "PBE0-D3(BJ)": 10.9, "r²SCAN-D4": 10.85, "B2GP-PLYP-D3(BJ)": 10.78, "CCSD(T)": 10.89}, "agreement": "They agree on its sign, and span 0.13 eV (1% of ωB97M-V's).", "of_which_eV": {"zero-point": -0.18, "spin–orbit": 0.0}, "dissociation_energy_of_CrO2Et2⁺_into_these_in_ωB97M-V_eV": 3.27}, {"dissociative ionisation": "e⁻ + CrO2Et2 → CrO2Et + C2H5⁺ + 2 e⁻", "eV": {"ωB97M-V": 9.75, "PBE0-D3(BJ)": 9.93, "r²SCAN-D4": 10.25, "B2GP-PLYP-D3(BJ)": 11.12, "CCSD(T)": 10.2}, "agreement": "They agree on its sign, and span 1.37 eV (14% of ωB97M-V's).", "of_which_eV": {"zero-point": -0.14, "spin–orbit": 0.0}, "dissociation_energy_of_CrO2Et2⁺_into_these_in_ωB97M-V_eV": 2.11}, {"dissociative attachment": "e⁻ + CrO2Et2 → CrO2Et⁻ (rearranged) + C2H5", "eV": {"ωB97M-V": -0.74, "PBE0-D3(BJ)": -0.62, "r²SCAN-D4": -0.03, "B2GP-PLYP-D3(BJ)": 0.79, "CCSD(T)": 0.0}, "agreement": "They disagree on its sign, and span 1.53 eV (207% of ωB97M-V's).", "of_which_eV": {"zero-point": -0.23, "spin–orbit": 0.0}, "dissociation_energy_of_CrO2Et2⁻_into_these_in_ωB97M-V_eV": 1.96}, {"dissociative attachment": "e⁻ + CrO2Et2 → CrO2Et + C2H5⁻", "eV": {"ωB97M-V": 2.0, "PBE0-D3(BJ)": 2.15, "r²SCAN-D4": 2.4, "B2GP-PLYP-D3(BJ)": 3.37, "CCSD(T)": 2.33}, "agreement": "They agree on its sign, and span 1.37 eV (68% of ωB97M-V's).", "of_which_eV": {"zero-point": -0.22, "spin–orbit": 0.0}, "dissociation_energy_of_CrO2Et2⁻_into_these_in_ωB97M-V_eV": 4.71}, {"ion pair": "e⁻ + CrO2Et2 → CrO2Et⁻ (rearranged) + C2H5⁺ + e⁻", "eV": {"ωB97M-V": 7.25, "PBE0-D3(BJ)": 7.55, "r²SCAN-D4": 8.26, "B2GP-PLYP-D3(BJ)": 8.88, "CCSD(T)": 8.09}, "agreement": "They agree on its sign, and span 1.63 eV (22% of ωB97M-V's).", "of_which_eV": {"zero-point": -0.19, "spin–orbit": 0.0}}]}], "notes": ["In ωB97M-V the lowest dissociative ionisation here is e⁻ + CrO2Et2 → CrO2Et + C2H5⁺ + 2 e⁻, at 9.75 eV. Another is lower in B2GP-PLYP-D3(BJ).", "In ωB97M-V the lowest dissociative attachment here is e⁻ + CrO2Et2 → CrO2Et⁻ (rearranged) + C2H5, at -0.74 eV. It's the lowest in the other methods too.", "Of the thresholds given, the lowest whose ion keeps its own bonds is e⁻ + CrO2Et2 → CrO2Et + C2H5⁻, at 2.00 eV."]}, "structures": [{"species": "CrO2Et2", "spin": "singlet", "in_ωB97X-D3(BJ)": {"parts": [{"part": "Cr", "count": 1, "Hirshfeld_charge_e": 0.69}, {"part": "O", "count": 2, "distances_Å": {"Cr–O": 1.547}, "Hirshfeld_charge_e": -0.33}, {"part": "Et", "count": 2, "distances_Å": {"Cr–C": 1.961}, "Hirshfeld_charge_e": -0.02}], "angles_degrees": {"C–Cr–C": [114], "C–Cr–O": [107, 108], "O–Cr–O": [113]}, "zero_point_energy_eV": 3.743, "atoms_Å": "Cr 0.000 0.000 0.000; O 0.728 -1.365 -0.009; O -1.337 -0.020 -0.778; C -1.305 -0.560 2.598; C -0.412 0.433 1.867; H -0.841 -1.557 2.627; H -2.280 -0.655 2.096; H -1.487 -0.239 3.637; H -0.867 1.438 1.796; H 0.589 0.519 2.327; C 1.556 0.986 -2.320; C 1.177 1.298 -0.879; H 2.085 0.024 -2.387; H 2.216 1.767 -2.734; H 0.661 0.926 -2.958; H 0.619 2.248 -0.784; H 2.055 1.325 -0.208"}}, {"species": "CrO2Et2⁺", "spin": "doublet", "⟨S²⟩_in_ωB97M-V": 0.78, "starts_relaxed": {"by the learned potential": 28, "by DFT": 4}, "in_ωB97X-D3(BJ)": {"parts": [{"part": "Cr", "count": 1, "Hirshfeld_charge_e": 0.84, "Hirshfeld_spin": 1.06}, {"part": "O", "count": 2, "distances_Å": {"Cr–O": 1.54}, "Hirshfeld_charge_e": -0.23, "Hirshfeld_spin": -0.06}, {"part": "Et", "count": 1, "distances_Å": {"Cr–C": 2.732}, "Hirshfeld_charge_e": 0.35, "Hirshfeld_spin": 0.04}, {"part": "Et", "count": 1, "distances_Å": {"Cr–C": 2.272}, "Hirshfeld_charge_e": 0.26, "Hirshfeld_spin": 0.02}], "angles_degrees": {"C–Cr–C": [34], "C–Cr–O": [116, 122], "O–Cr–O": [116]}, "zero_point_energy_eV": 3.829, "atoms_Å": "Cr 0.000 0.000 0.000; O -0.787 1.120 -0.705; O -0.672 -0.615 1.241; C 2.238 0.305 0.144; C 2.453 -0.818 -0.883; H 3.173 0.765 0.497; H 1.802 -0.050 1.114; H 1.712 1.202 -0.274; H 2.990 -0.418 -1.756; H 3.082 -1.604 -0.439; C 1.260 -2.569 -2.382; C 1.126 -1.440 -1.349; H 0.276 -2.964 -2.667; H 1.763 -2.190 -3.283; H 1.859 -3.388 -1.960; H 0.585 -1.919 -0.487; H 0.486 -0.674 -1.869"}}, {"species": "CrO2Et2⁻", "spin": "doublet", "⟨S²⟩_in_ωB97M-V": 0.77, "starts_relaxed": {"by the learned potential": 28, "by DFT": 3}, "in_ωB97X-D3(BJ)": {"parts": [{"part": "Cr", "count": 1, "Hirshfeld_charge_e": 0.54, "Hirshfeld_spin": 1.04}, {"part": "O", "count": 2, "distances_Å": {"Cr–O": 1.594}, "Hirshfeld_charge_e": -0.48, "Hirshfeld_spin": -0.04}, {"part": "Et", "count": 2, "distances_Å": {"Cr–C": 2.026}, "Hirshfeld_charge_e": -0.29, "Hirshfeld_spin": 0.01}], "angles_degrees": {"C–Cr–C": [96], "C–Cr–O": [108], "O–Cr–O": [125]}, "zero_point_energy_eV": 3.683, "atoms_Å": "Cr 0.000 0.000 0.000; O 0.886 -1.322 0.097; O -1.391 0.100 -0.771; C -1.173 -0.169 2.732; C -0.266 0.717 1.876; H -0.762 -1.189 2.816; H -2.173 -0.265 2.275; H -1.314 0.217 3.762; H -0.684 1.736 1.783; H 0.736 0.814 2.333; C 1.620 1.358 -2.100; C 1.189 1.511 -0.640; H 2.168 0.412 -2.252; H 2.278 2.181 -2.449; H 0.743 1.330 -2.769; H 0.631 2.453 -0.491; H 2.067 1.540 0.030"}}], "notes_on_the_results": {"doubts": ["ωB97M-V is 1.15 eV from CCSD(T) for e⁻ + CrO2Et2 → Cr(O)Et2⁻ + O (and over 0.35 eV for the adiabatic electron affinity, the adiabatic ionisation energy, the vertical electron affinity, the anion's vertical detachment energy and 9 more thresholds), so the main value is unsure.", "CCSD(T) is unsure, since its triples move it by 1.90 eV for e⁻ + CrO2Et2 → Cr(O)Et2⁻ + O (and over 0.6 eV for the vertical electron affinity, the anion's vertical detachment energy, the adiabatic ionisation energy and 7 more thresholds).", "The double hybrid lies 2.78 eV outside the other functionals' range for the vertical ionisation energy (and over 0.6 eV for 11 thresholds). Either side may be wrong, as where one determinant describes a species badly.", "In the reference determinant of CCSD(T), CrO2Et2⁺ is a mixture of spins (⟨S²⟩ is 1.20, against 0.75 for a pure doublet), which makes CCSD(T) and B2GP-PLYP-D3(BJ) less sure.", "In the reference determinant of B2GP-PLYP-D3(BJ), CrO2Et2⁻ is a mixture of spins (⟨S²⟩ is 0.90, against 0.75 for a pure doublet), which makes B2GP-PLYP-D3(BJ) less sure.", "In the reference determinant of B2GP-PLYP-D3(BJ), Cr(O)Et2 is a mixture of spins (⟨S²⟩ is 2.25, against 2.00 for a pure triplet), which makes B2GP-PLYP-D3(BJ) less sure.", "In the reference determinant of B2GP-PLYP-D3(BJ), Cr(O)Et2⁺ is a mixture of spins (⟨S²⟩ is 1.22, against 0.75 for a pure doublet), which makes B2GP-PLYP-D3(BJ) less sure.", "In the reference determinant of B2GP-PLYP-D3(BJ), CrO2Et is a mixture of spins (⟨S²⟩ is 1.15, against 0.75 for a pure doublet), which makes B2GP-PLYP-D3(BJ) less sure.", "In the reference determinant of CCSD(T), CrO2Et2⁺ at the neutral's structure is a mixture of spins (⟨S²⟩ is 1.46, against 0.75 for a pure doublet), which makes CCSD(T) and B2GP-PLYP-D3(BJ) less sure.", "In B2GP-PLYP-D3(BJ), CrO2Et2⁺ at the neutral's structure slid away from the electronic state that it started in."]}, "run_times": ["ωB97X-D3(BJ) relaxations of a neutral species, with its vibrations, and its single points in four functionals and with spin–orbit coupling, and its ions at that structure, its Hartree–Fock orbitals and its dipole in small fields, in PySCF, 2 runs (16 to 17 atoms): 823 to 1,684 s each on 8 vCPUs (AMD EPYC, Intel Xeon).", "CCSD(T) in a quadruple-zeta basis, in PySCF, 6 runs (17 atoms): 870 to 9,638 s each on 32 vCPUs (AMD EPYC, Intel Xeon).", "search over the ions' shapes, conformers and spins, with the learned potential OrbMol-v2, 4 runs (7 to 17 atoms): 40 to 105 s each on 4 vCPUs (AMD EPYC).", "ωB97X-D3(BJ) relaxations of a cation, with its vibrations, and its single points in four functionals and with spin–orbit coupling, in PySCF, 2 runs (16 to 17 atoms): 849 to 1,029 s each on 8 vCPUs (Intel Xeon).", "ωB97X-D3(BJ) relaxations of an anion, with its vibrations, and its single points in four functionals and with spin–orbit coupling, in PySCF, 2 runs (16 to 17 atoms): 1,436 to 1,517 s each on 8 vCPUs (AMD EPYC).", "search over shapes, conformers and spins, with the learned potential OrbMol-v2 (16 atoms): 102 s on 4 vCPUs (AMD EPYC).", "CCSD(T) in a quadruple-zeta basis, in PySCF, 12 runs (10 to 16 atoms): 313 to 7,871 s each on 16 vCPUs (AMD EPYC, Intel Xeon).", "ωB97X-D3(BJ) relaxations of a neutral species, with its vibrations, and its single points in four functionals and with spin–orbit coupling, and its ions at that structure, its Hartree–Fock orbitals and its dipole in small fields, in PySCF, 3 runs (1 to 10 atoms): 36 to 1,384 s each on 4 vCPUs (AMD EPYC).", "CCSD(T) in a quadruple-zeta basis, in PySCF, 6 runs (1 to 7 atoms): 5 to 39 s each on 4 vCPUs (AMD EPYC).", "ωB97X-D3(BJ) relaxations of a cation, with its vibrations, and its single points in four functionals and with spin–orbit coupling, in PySCF, 3 runs (1 to 10 atoms): 7 to 715 s each on 4 vCPUs (AMD EPYC).", "ωB97X-D3(BJ) relaxations of an anion, with its vibrations, and its single points in four functionals and with spin–orbit coupling, in PySCF, 3 runs (1 to 10 atoms): 10 to 1,644 s each on 4 vCPUs (AMD EPYC, Intel Xeon)."]}